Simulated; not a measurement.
{"formula": "Cs3ReO5", "space_group": "Cmcm", "property": "Seebeck coefficient against doping and temperature", "of": {"carriers": "holes"}, "method": {"name": "Boltzmann equation at a constant relaxation time, on HSE06's bands with spin–orbit coupling, as our own script fitted them to its levels and r²SCAN's", "program": "The DFT code and BoltzTraP2 26.3.1", "known_error": "In our only tests with gaps over 1 eV in r²SCAN, on three oxides and TiCoSb, whose gaps reach 2.2 eV, it fell short of all 14 measured coefficients, typically by a third. Our checks add no k-points between the lines that a note describes, so a value can occasionally be off by several times what they show, above all where many bands cross near an edge, as in a supercell."}, "notes": ["Each mass is that of one parabolic band with as many holes and the same conductivity or Seebeck coefficient.", "The values without an axis are for grains of all orientations side by side.", "While one sign of carrier conducts, the coefficient depends on how the relaxation time changes with energy, and not on its length. The second set of values has scattering in proportion to the density of states, which in doped crystals missed measurements by more, nearly always falling short, and sometimes had the wrong sign.", "The highest power factor is sought among the dopings of 10¹⁷ to 10²¹ per cm³ that give the coefficient the carriers' own sign, and leave the Fermi level within 0.5 eV of the gap.", "Doping only moves the Fermi level in the static crystal's bands, which is crude at 10²¹ per cm³. Phonon drag and polarons are left out, and whether the crystal can be so doped or so heated isn't calculated.", "The remaining notes are on the crystal's structure and ground state.", "The gap in r²SCAN is typically 20 to 30% too narrow, by our tests."], "caution": "Some of these results are doubtful; see the notes after them.", "structure": {"cell": {"a": 9.739, "b": 8.764, "c": 9.137}, "sites": [["Cs", "4c", 0, 0.1986, 0.25], ["Cs", "8e", 0.2684, 0, 0], ["Re", "4c", 0, 0.7442, 0.25], ["O", "4c", 0, 0.5395, 0.25], ["O", "8f", 0, 0.1587, 0.5772], ["O", "8g", 0.1901, 0.7498, 0.25]], "relaxed_in": "r²SCAN", "starting_structure": "a calculated one from the Materials Cloud three-dimensional crystals database, as copied in the data set Massive Atomic Diversity"}, "values": {"net_doping_per_cm3": [1e+18, 1e+19, 1e+20, 1e+21], "seebeck_coefficient_microvolt_per_K": {"300 K": [815, 616, 417, 215], "600 K": [830, 632, 433, 230], "900 K": [850, 651, 452, 252]}, "seebeck_coefficient_with_scattering_by_density_of_states_microvolt_per_K": {"300 K": [848, 650, 451, 248], "600 K": [859, 661, 462, 259], "900 K": [873, 674, 475, 274]}, "seebeck_coefficient_by_axis_microvolt_per_K": {"a": {"300 K": [844, 645, 447, 249], "600 K": [900, 702, 503, 304], "900 K": [948, 749, 551, 353]}, "b": {"300 K": [790, 592, 393, 193], "600 K": [831, 633, 434, 234], "900 K": [860, 661, 463, 264]}, "c": {"300 K": [null, null, null, null], "600 K": [null, null, null, null], "900 K": [null, null, null, null]}}, "conductivity_over_relaxation_time_1e18_per_ohm_m_s": {"300 K": [null, null, null, null], "600 K": [null, null, null, null], "900 K": [null, null, null, null]}, "conductivity_over_relaxation_time_by_axis_1e18_per_ohm_m_s": {"a": {"300 K": [0.0002, 0.002, 0.02, 0.19], "600 K": [0.00022, 0.0022, 0.022, 0.23], "900 K": [0.00027, 0.0027, 0.027, 0.28]}, "b": {"300 K": [0.00047, 0.0047, 0.046, 0.42], "600 K": [0.00033, 0.0033, 0.033, 0.31], "900 K": [0.00028, 0.0028, 0.028, 0.27]}, "c": {"300 K": [null, null, null, null], "600 K": [null, null, null, null], "900 K": [null, null, null, null]}}, "fermi_level_below_the_valence_band_top_eV": {"300 K": [-0.2, -0.14, -0.08, -0.02], "600 K": [-0.43, -0.32, -0.2, -0.07], "900 K": [-0.67, -0.49, -0.32, -0.13]}, "conductivity_mass_in_electron_masses": {"300 K": [null, null, null, null], "600 K": [null, null, null, null], "900 K": [null, null, null, null]}, "seebeck_mass_in_electron_masses": {"300 K": [12, 12, 12, 11], "600 K": [6.8, 6.8, 6.7, 6.2], "900 K": [5.3, 5.2, 5.2, 4.9]}, "highest_power_factor_over_relaxation_time_1e10_W_per_m_K2_s": {"300 K": null, "600 K": null, "900 K": null}, "doping_at_that_power_factor_per_cm3": {"300 K": null, "600 K": null, "900 K": null}, "seebeck_coefficient_at_that_power_factor_microvolt_per_K": {"300 K": null, "600 K": null, "900 K": null}, "gap_of_these_bands_eV": 4.07}, "ground_state": {"method": "r²SCAN", "program": "dft", "energy_above_hull_meV_per_atom": 0, "magnetic_order": "none"}, "notes_on_the_results": {"notes": ["The holes are so heavy that they may hop rather than move in bands, which the calculation assumes.", "The bands are r²SCAN's, corrected by a fit to HSE06's own levels at 37 k-points. Near the edges the fit misses a point that is left out of it by about 4 meV, on average.", "The bands have a gap of 4.07 eV, against a gap of 3.03 eV in r²SCAN with spin–orbit coupling.", "Within 0.3 eV of their top, the valence bands have maxima at the zone-boundary point k = (0.5, 0.5, 0) (one valley), at the zone-boundary point k = (1, 0, 0.5) (one valley, 0.02 eV lower), at Γ (one valley, 0.16 eV lower) and at the zone-boundary point k = (0, 0, 0.5) (one valley, 0.24 eV lower). Here k is in the reciprocal axes of the conventional cell. Valleys with a barrier of under 15 meV between them count as one. Where two bands cross, the interpolation can make the crossing look like a valley.", "The sums count the calculated bands' states within 1.2 eV of the band edges, with BoltzTraP2's limit on the Fermi function's argument (fd._FD_XMAX) set to 60. For the second set, our script finds the mean squared velocity at each energy in bins of 0.005 meV, on up to eight randomly shifted k-meshes.", "BoltzTraP2 interpolated the bands from 133 k-points that symmetry leaves distinct, and misses further points near the edges by about 1 meV. The crystal's lattice planes lie up to 9.1 Å apart, so each k-point near a band edge was put on a line of 12 across the zone, at right angles to those planes. As a check, the sums were repeated with lines of half as many, and with a Fourier series that is smoother from one line to the next, each time with other random shifts. That changes the given tables of Seebeck coefficients and conductivities by 3% or less, with a coefficient's size taken as at least 86 μV/K and at most 500. Any that it changes by over 5%, or doesn't give, is null, as is an axis's coefficient wherever its conductivity is. So is any mass or power factor that rests on one, or itself changes by over 10%, or whose best doping isn't settled."]}, "run_times": {"this_property": ["r²SCAN+SOC single point with band energies, 4 runs (18 atoms, 32 k-points): from 15 s (bands at 7 k-points) to 35 s (bands at 40 k-points) on 16 vCPUs (AMD EPYC), summing to 94 s.", "Gaussian-process model of a hybrid's correction to the bands, 3 runs: 1 to 2 s each on 4 vCPUs (AMD EPYC), summing to 4 s.", "HSE06+SOC single point with band energies, 3 runs (18 atoms, 16 k-points, light settings): from 72 s (bands at 9 k-points) to 90 s (bands at 12 k-points) on 32 vCPUs (AMD EPYC), summing to 4.0 min.", "r²SCAN+SOC single point with band energies, 2 runs (18 atoms, 32 k-points): 66 s (bands at 53 k-points) and 3.8 min (bands at 52 k-points) on 16 vCPUs (Intel Xeon).", "BoltzTraP2, band interpolation and Boltzmann transport, 3 runs (18 atoms, 14 bands): from 16 s (74 irreducible k-points) to 18 s (133 irreducible k-points) on 4 vCPUs (AMD EPYC), summing to 50 s.", "BoltzTraP2, band interpolation and search for valleys (18 atoms, 14 bands, 34 irreducible k-points): 3 s on 4 vCPUs (AMD EPYC).", "Together these used 3.9 vCPU-hours."]}}